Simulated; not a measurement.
{"property": "binding energies and charge levels of a defect pair", "host": "rock-salt MgO", "formula": "MgO", "space_group": "Fm-3m", "defect": "Al on a site of Mg next to Ti on a site of Mg", "symbol": "Al_Mg–Ti_Mg", "method": "The defects' values and the gaps are calculated by DFT, and not measured. The main ones are the hybrid HSE06's, with PBE0's and r²SCAN's beside them where those were obtained. The program is the DFT code, a plane-wave PAW code, at 420 eV, with one mean-value k-point in each supercell. In every functional the cell is held at r²SCAN's lattice, and the host's sites and the distances between them are r²SCAN's. At each charge r²SCAN relaxed many starts in the small cell (sites, bonds made or broken, spins and random moves), and the best of those in the main cell. HSE06 then relaxed the best few at the charges that might be stable, with further starts where a carrier might settle on one atom. PBE0, whose gap is wider, relaxed HSE06's lowest states again. Charged cells have Kumagai and Oba's correction (Phys. Rev. B 89, 195205), by our own code, with the static permittivity. Band edges are the perfect crystal's in the same functional, a hybrid's from a coarse mesh plus r²SCAN's change to a fine one, and they aren't shifted to the measured gap. As a check of the size, r²SCAN's lowest structures were relaxed again in the large cell. There is no spin–orbit coupling, dispersion term or vibrational energy. Each run's spin is collinear and fixed. Open shells with no net spin were tried only on dangling bonds in a covalent crystal, or where some moments had turned over by themselves. Holes on separate anions were mostly tried only with parallel spins, so their net spin is undecided.", "known_error": "Against 60 measured levels of pairs, most of them in Si and none a deep one in an oxide, this method's HSE06 missed by 0.09 eV on average and by at most 0.42, so close levels or spins may be in the wrong order, and 14 of the 60 came out metastable or at or beyond a band's edge. Against 18 measured binding energies HSE06 missed by 0.21 eV on average and by at most 0.74, nearly always binding too strongly. Other functionals' values weren't checked against measurements. Levels in wide-gap oxides and nitrides are probably less sure, since they move with the share of exact exchange. The large cell moved about 95% of r²SCAN's levels and bindings by 0.09 eV or less, though it tends to move a layered host's further. Searching 61 defects again, with three times the random moves, found a lower state in HSE06 for 5 of them, by 0.2 to 0.5 eV, and at 7 of 183 stable charges.", "definitions": "The two parts are nearest neighbours of their kinds of site, and an interstitial lies beside its partner or on an atom beside it. A binding energy is the separate parts' energy less the pair's, so it's positive where they attract. At a fixed charge the parts share it in the cheapest way that their counted states allow, which may leave a hole (h⁺) or an electron (e⁻) to the crystal. At a given Fermi level each has its own stable charge, and electrons come and go at that level. A neutral defect is the lowest of its neutral state and its charged ones with their carriers given to the crystal, at the band's edge or self-trapped. Each charge has the lowest sites, shape and spin that were found for it, so a level may join states on unlike sites. Levels are thermodynamic. Stable charges, structures and unlabelled values are HSE06's. A level at or just beyond an edge is of a localised state, and may lie inside the real gap, above all where HSE06's is too narrow. Another functional's values are for the same charges, from its own valence band, and may lie outside its own gap. They're left out where no such state was obtained in it, or its lowest isn't counted. A state isn't counted if a carrier has over 30% of its weight spread on the far half of the atoms, so shallow, hydrogen-like levels are missing, and such a donor or acceptor shows as charged across the gap. Nor is one in which the host breaks down at an extreme charge, by joining its anions with more holes than the parts bring or by further atoms leaving their sites, though most that have a milder charge's shape do count, as do most pairs with v_O at +2. Such states weren't searched in full. A state's energy is its cell's less the perfect cell's, with its electrons exchanged at the valence band's top and no reservoir for its atoms. Its nearest atoms are in Å from its middle. An atom's moment is the spin in its share of the cell, which can be a neighbour's dangling bond's. A small v is a vacancy.", "notes_with_values_in_HSE06_unless_they_name_another_method": [], "band_gap_eV": {"HSE06": 6.54, "PBE0": 7.28, "r2SCAN": 5.68}, "binding_energies": {"at_fixed_charge": [{"reaction": "Al_Mg(+1) + Ti_Mg(+2) → Al_Mg–Ti_Mg(+3)", "binding_eV": {"HSE06": -0.82, "PBE0": -0.82, "r2SCAN": -0.83, "r2SCAN_in_the_large_cell": -0.81}}, {"reaction": "Al_Mg(+1) + Ti_Mg(+1) → Al_Mg–Ti_Mg(+2)", "binding_eV": {"HSE06": -0.39, "PBE0": -0.39, "r2SCAN": -0.4, "r2SCAN_in_the_large_cell": -0.38}}, {"reaction": "Al_Mg(+1) + Ti_Mg(0) → Al_Mg–Ti_Mg(+1)", "binding_eV": {"HSE06": 0.01, "PBE0": 0.01, "r2SCAN": 0.0, "r2SCAN_in_the_large_cell": 0.0}}, {"reaction": "Al_Mg(+1) + Ti_Mg(0) + e⁻ → Al_Mg–Ti_Mg(0)", "binding_eV": {"HSE06": 0.15}}], "by_fermi_level_in_HSE06": [{"fermi_level": "the valence band's top", "reaction": "Al_Mg(+1) + Ti_Mg(+2) → Al_Mg–Ti_Mg(+3)", "binding_eV": {"HSE06": -0.82}}, {"fermi_level": "mid-gap", "reaction": "Al_Mg(+1) + Ti_Mg(+1) → Al_Mg–Ti_Mg(+2)", "binding_eV": {"HSE06": -0.39}}, {"fermi_level": "the conduction band's bottom", "reaction": "Al_Mg(+1) + Ti_Mg(0) + e⁻ → Al_Mg–Ti_Mg(0)", "binding_eV": {"HSE06": 0.15}}], "between_neutral_defects_in_HSE06": {"binding_eV": {"HSE06": 0.15}, "with_their_carriers_in_the_crystal": ["Al_Mg(+1)"]}, "further_apart_in_r2SCAN": {"charge": 3, "about": "Some pairings beyond nearest neighbours, on the nearest pair's kinds of site, each relaxed once at its spin, with no search. A negative energy means that it's bound more strongly.", "pairings": [{"sites_apart_Å": 4.21, "energy_above_the_nearest_pair_eV": {"r2SCAN": -0.1}}]}}, "stable_charges_in_HSE06": [3, 2, 1, 0], "charge_transition_levels": [{"transition": "(+3/+2)", "above_valence_band_eV": {"HSE06": 2.65, "PBE0": 3.02, "r2SCAN": 2.16, "r2SCAN_in_the_large_cell": 2.18}, "below_conduction_band_in_HSE06_eV": 3.89}, {"transition": "(+2/+1)", "above_valence_band_eV": {"HSE06": 4.55, "PBE0": 4.94, "r2SCAN": 3.82, "r2SCAN_in_the_large_cell": 3.84}, "below_conduction_band_in_HSE06_eV": 1.99}, {"transition": "(+1/0)", "above_valence_band_eV": {"HSE06": 6.4, "PBE0": 6.8, "r2SCAN": 5.52, "r2SCAN_in_the_large_cell": 5.53}, "below_conduction_band_in_HSE06_eV": 0.14}], "parts_alone": {"Al_Mg": {"stable_charges_in_HSE06": [1], "charge_transition_levels": []}, "Ti_Mg": {"stable_charges_in_HSE06": [2, 1, 0], "charge_transition_levels": [{"transition": "(+2/+1)", "above_valence_band_eV": {"HSE06": 3.08, "PBE0": 3.45, "r2SCAN": 2.6, "r2SCAN_in_the_large_cell": 2.61}, "below_conduction_band_in_HSE06_eV": 3.46}, {"transition": "(+1/0)", "above_valence_band_eV": {"HSE06": 4.95, "PBE0": 5.34, "r2SCAN": 4.23, "r2SCAN_in_the_large_cell": 4.23}, "below_conduction_band_in_HSE06_eV": 1.59}]}}, "states": [{"method": "HSE06", "charge": 3, "stable_for_fermi_levels_eV": [0.0, 2.65], "net_spin_μB": 0, "structure": "One Ti lies on a 6-fold site of Mg, with 6 O at 1.93 to 2.03 Å. One Al lies on a 6-fold site of Mg, with 6 O at 1.91 to 2.03 Å. Those two atoms are 3.05 Å apart.", "energy_eV": {"HSE06": 801.626}, "of_which_Kumagai_Oba_correction_eV": 1.74, "nearest_atoms": ["Ti 0.00 -1.08 -1.08", "Al 0.00 1.08 1.08", "O 0.00 2.99 1.02", "O 0.00 1.02 2.99", "O 0.00 -3.01 -1.04", "O 0.00 -1.04 -3.01", "O -1.94 1.03 1.03", "O 1.94 1.03 1.03", "O -1.96 -1.05 -1.05", "O 1.97 -1.05 -1.05", "O 0.00 -0.95 0.95", "O 0.00 0.95 -0.95", "Mg 0.00 3.16 3.16"]}, {"method": "HSE06", "charge": 2, "stable_for_fermi_levels_eV": [2.65, 4.55], "net_spin_μB": 1, "structure": "One Ti lies on a 6-fold site of Mg, with 6 O at 2.01 to 2.10 Å. One Al lies on a 6-fold site of Mg, with 6 O at 1.94 to 1.99 Å. Those two atoms are 3.01 Å apart. Its largest moments, in μB, are 0.88 on Ti.", "energy_eV": {"HSE06": 804.278}, "of_which_Kumagai_Oba_correction_eV": 0.815, "nearest_atoms": ["Ti 1.07 0.00 -1.06", "Al -1.07 0.00 1.06", "O -3.01 0.00 1.04", "O -1.04 0.00 3.01", "O -1.04 -1.96 1.03", "O -1.03 1.96 1.03", "O -1.03 0.00 -0.93", "O 0.93 0.00 1.03", "O 1.06 -2.00 -1.06", "O 1.06 2.01 -1.06", "O 3.15 0.00 -1.06", "O 1.06 0.00 -3.15"], "next_state_found": {"method": "HSE06", "higher_by_eV": {"HSE06": 0.06}, "net_spin_μB": 1, "structure": "One Ti lies on a 6-fold site of Mg, with 6 O at 1.99 to 2.10 Å. One Al lies on a 6-fold site of Mg, with 6 O at 1.93 to 2.02 Å. Those two atoms are 3.03 Å apart. Its largest moments, in μB, are 0.88 on Ti."}}, {"method": "HSE06", "charge": 1, "stable_for_fermi_levels_eV": [4.55, 6.4], "net_spin_μB": 2, "structure": "One Ti lies on a 6-fold site of Mg, with 6 O at 2.14 to 2.17 Å. One Al lies on a 6-fold site of Mg, with 6 O at 1.96 to 1.98 Å. Those two atoms are 3.00 Å apart. Its largest moments, in μB, are 1.66 on Ti.", "energy_eV": {"HSE06": 808.832}, "of_which_Kumagai_Oba_correction_eV": 0.232, "nearest_atoms": ["Ti 1.06 0.00 -1.06", "Al -1.06 0.00 1.06", "O 0.90 0.00 1.09", "O -1.10 0.00 -0.90", "O -3.02 0.00 1.05", "O -1.05 0.00 3.02", "O -1.04 1.97 1.04", "O -1.04 -1.98 1.04", "O 1.06 -2.14 -1.06", "O 1.06 2.14 -1.06", "O 1.08 0.00 -3.22", "O 3.24 0.00 -1.07"]}, {"method": "HSE06", "charge": 0, "stable_for_fermi_levels_eV": [6.4, 6.54], "net_spin_μB": 3, "structure": "One Al lies on a 6-fold site of Mg, with 6 O at 1.91 to 1.99 Å. One Ti lies on a 6-fold site of Mg, with 6 O at 2.23 to 2.24 Å. Those two atoms are 3.00 Å apart. Its largest moments, in μB, are 2.24 on Ti.", "energy_eV": {"HSE06": 815.234}, "of_which_Kumagai_Oba_correction_eV": 0, "nearest_atoms": ["Al -1.06 0.00 1.06", "Ti 1.06 0.00 -1.06", "O 0.85 0.00 1.16", "O -1.16 0.00 -0.85", "O -1.06 -1.99 1.06", "O -1.06 1.99 1.06", "O -3.05 0.00 1.07", "O -1.08 0.00 3.05", "O 1.06 -2.24 -1.05", "O 1.06 2.24 -1.05", "O 3.30 0.00 -1.09", "O 1.09 0.00 -3.30"]}, {"method": "HSE06", "charge": -1, "stable_for_fermi_levels_eV": null, "net_spin_μB": 2, "structure": "One Al lies on a 6-fold site of Mg, with 6 O at 1.95 to 2.53 Å. One Ti lies 0.33 Å from a 6-fold site of Mg, with 6 O at 2.16 to 2.39 Å, 1 Al at 2.72 Å and 4 Mg at 2.78 to 2.79 Å. Those two atoms are 2.72 Å apart. Its largest moments, in μB, are 1.70 on Ti.", "energy_eV": {"HSE06": 822.433}, "of_which_Kumagai_Oba_correction_eV": 0.123}], "search": {"charges_tried": [-1, 0, 1, 2, 3, 4], "r2SCAN_relaxations_in_the_small_cell": 285, "r2SCAN_relaxations_in_the_main_cell": 17, "HSE06_relaxations": 6}, "host_crystal": {"lattice": "relaxed in r²SCAN", "primitive_cell_Å": ["2.1022 -2.1022 0.0000", "-2.1022 0.0000 -2.1022", "2.1022 2.1022 0.0000"], "atoms_Å": ["Mg 0.0000 0.0000 0.0000", "O 2.1022 0.0000 0.0000"], "static_permittivity_in_r2SCAN_xx_yy_zz": [9.8, 9.8, 9.8], "supercells": {"small": {"atoms": 78, "nearest_image_Å": 9.9}, "main": {"atoms": 160, "nearest_image_Å": 12.6, "matrix": [[1, 4, 5], [-1, -2, 3], [3, -2, -1]], "k_point": [0.23, -0.23, -0.25]}, "large": {"atoms": 350, "nearest_image_Å": 16}}}, "run_times": ["search of many r²SCAN relaxations, four at a time, in the small cell, 10 runs (78 atoms): 573 to 2,318 s each on 16 vCPUs (AMD EPYC).", "r²SCAN relaxation, in the main cell, 19 runs: 43 to 402 s each on 8 vCPUs (AMD EPYC).", "HSE06 band edges, in the primitive cell (2 atoms): 10 s on 32 vCPUs (AMD EPYC).", "r²SCAN band edges, in the primitive cell, 2 runs (2 atoms): 6 to 21 s each on 32 vCPUs (AMD EPYC).", "HSE06 relaxation, in the main cell, 7 runs: 5 to 15 s each on one H100.", "r²SCAN relaxation, in the large cell, 5 runs: 6 to 10 s each on one H100.", "PBE0 relaxation, in the main cell, 5 runs: 5 to 10 s each on one H100.", "PBE0 band edges, in the primitive cell (2 atoms): 7 s on 32 vCPUs (AMD EPYC)."]}